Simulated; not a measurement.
{"formula": "SmPS4", "space_group": "I4_1/acd", "property": "lattice thermal conductivity", "of": {"temperature_K": 600}, "method": {"name": "the phonons' Boltzmann equation with three-phonon, four-phonon and isotope scattering, and wave-like tunnelling between branches, on forces from r²SCAN", "program": "Our DFT code, phono3py 4.13 and FourPhonon 1.3, with our own scripts for the force constants", "known_error": "In our test of r²SCAN near 300 K on 7 crystals with such strongly damped phonons, it was typically a factor of 1.4 from the measured value, and mostly too low."}, "notes": ["The crystal is taken as perfectly ordered, and any mixing of its elements on one kind of site, as in a solid solution, would usually lower the conductivity, and greatly if their masses differ widely.", "The conductivity is a mean over directions, for the perfect lattice as it is at 0 K, whether or not that survives to this temperature.", "The force constants were fitted to the forces in 30 randomly displaced supercells, with Born charges found by perturbation theory in our DFT code with r²SCAN.", "The strongest bonds set the cubic forces' share, which says little of a loosely held atom.", "The carriers' medians are weighted by the heat that each mode carries, and that of the free path needn't be the product of the other two. These medians follow whichever modes still carry the heat, so more scattering can raise them.", "Branches are counted from the lowest at each wavevector.", "The phonons' mesh has 150 wavevectors, and a listed mode's share of the heat is that of all its equivalent wavevectors together. The modes nearest Γ also stand for the longer waves that the mesh misses, so their shares, and those of the lowest frequencies, depend on the mesh.", "Tunnelling between branches is in the conductivity, and is left out of the shares of the heat and of the medians.", "The 4f levels of Sm, which scatter phonons and hold heat in a real crystal, are left out.", "An element's sites are numbered in the order in which the structure lists them.", "Wavevectors q are in the reciprocal axes of the conventional cell.", "Our tests of these vibrations against measurement had no crystal with a partly filled 4f shell in the core.", "The remaining notes are on the crystal's structure and ground state.", "Sm is calculated as trivalent, with its 4f electrons held in the core, so their moment and levels are left out. Its PAW file is pslibrary's, regenerated with an added f projector that was set by agreement with VASP.", "Sm's empty 4f level may really lie below the conduction band, and narrow the gap.", "The gap in r²SCAN is usually too narrow, unless a real 4f level lies inside it."], "caution": "Some of these results are doubtful; see the notes after them.", "values": {"conductivity_W_per_m_K": 1.1, "conductivity_by_axis_W_per_m_K": {"a": 1.0, "b": 1.0, "c": 1.1}, "isotopically_pure_conductivity_W_per_m_K": 1.1, "conductivity_in_100_nm_grains_W_per_m_K": 0.82, "conductivity_by_axis_within_one_100_nm_grain_W_per_m_K": {"a": 0.8, "b": 0.8, "c": 0.85}, "frequency_below_which_heat_is_carried_in_100_nm_grains_cm-1": {"50%": 36, "90%": 70}, "percent_of_heat_by_the_lowest_three_branches_in_100_nm_grains": 74, "lattice_thermal_diffusivity_mm2_per_s": 0.63, "isochoric_heat_capacity_MJ_per_m3_K": 1.68, "heat_carriers": {"median_free_path_nm": 34, "median_speed_km_per_s": 2.4, "median_lifetime_ps": 12, "percent_of_heat_capacity_that_carries_half_the_heat": 0.24}, "frequency_below_which_heat_is_carried_cm-1": {"50%": 31, "90%": 60}, "percent_of_heat_by_frequency_cm-1": {"0 to 20": 19, "20 to 30": 27, "30 to 40": 27, "40 to 50": 10, "50 to 60": 6, "60 to 70": 3, "70 to 80": 1, "80 to 90": 1, "over 90": 5}, "percent_of_heat_by_branch": {"1": 28, "2": 25, "3": 29, "4": 4, "5": 2, "6": 1, "7 to 144": 12}, "modes_that_carry_the_most_heat": [{"branch": 1, "at": "q = (1/5, 0, 0)", "equivalent_wavevectors": 4, "frequency_cm-1": 15, "speed_km_per_s": 2.3, "lifetime_ps": 61, "percent_of_heat": 7.4}, {"branch": 3, "at": "q = (1/5, 0, 1/3)", "equivalent_wavevectors": 8, "frequency_cm-1": 38, "speed_km_per_s": 4.0, "lifetime_ps": 12, "percent_of_heat": 7.3}, {"branch": 3, "at": "q = (1/5, 0, 0)", "equivalent_wavevectors": 4, "frequency_cm-1": 26, "speed_km_per_s": 4.0, "lifetime_ps": 16, "percent_of_heat": 6.1}, {"branch": 1, "at": "q = (1/5, 0, 1/3)", "equivalent_wavevectors": 8, "frequency_cm-1": 20, "speed_km_per_s": 2.3, "lifetime_ps": 26, "percent_of_heat": 5.3}, {"branch": 2, "at": "q = (1/5, 0, 0)", "equivalent_wavevectors": 4, "frequency_cm-1": 16, "speed_km_per_s": 2.5, "lifetime_ps": 33, "percent_of_heat": 5.0}, {"branch": 3, "at": "q = (1/5, 1/5, 0)", "equivalent_wavevectors": 4, "frequency_cm-1": 36, "speed_km_per_s": 3.8, "lifetime_ps": 16, "percent_of_heat": 4.5}, {"branch": 3, "at": "q = (0, 0, 1/3)", "equivalent_wavevectors": 2, "frequency_cm-1": 29, "speed_km_per_s": 4.9, "lifetime_ps": 17, "percent_of_heat": 4.4}, {"branch": 3, "at": "q = (1/5, 1/5, 1/3)", "equivalent_wavevectors": 8, "frequency_cm-1": 44, "speed_km_per_s": 3.4, "lifetime_ps": 8.6, "percent_of_heat": 3.5}], "heat_capacity_weighted_anharmonic_linewidth_percent_of_frequency": 5.7, "cubic_forces_at_classical_thermal_displacements_percent_of_harmonic": 23, "four_phonon_percent_of_heat_carrying_phonons_scattering": 12, "tunnelling_percent_of_conductivity": 26}, "structure": {"origin_choice": 2, "cell": {"a": 10.862, "c": 19.284}, "sites": [["Sm", "8a", 0, 0.25, 0.375], ["Sm", "8b", 0, 0.25, 0.125], ["P", "16e", 0.0377, 0, 0.25], ["S", "32g", 0.0666, 0.0027, 0.8378], ["S", "32g", 0.0906, 0.1131, 0.0024]], "relaxed_in": "r²SCAN", "starting_structure": "a calculated one from the Materials Project"}, "ground_state": {"method": "r²SCAN", "program": "our DFT code", "energy_above_hull_meV_per_atom": 0, "magnetic_order_without_4f_moments": "none"}, "notes_on_the_results": {"notes": ["The conductivity would be 11% higher without four-phonon scattering, and unchanged in the relaxation-time approximation.", "Our own correction for the longest sound waves, which phono3py's mesh samples poorly, gives 16% of the conductivity.", "The grains' walls are taken to scatter every phonon. The conductivity in grains includes 0.28 W/(m K) of tunnelling, which was calculated again with the walls' scattering added to the modes' widths. The values by axis within one grain include tunnelling.", "Tunnelling isn't calculated again for the mean values without four-phonon scattering and with one isotope of each element, but is held at 0.28 W/(m K).", "By the fitted force constants, the lowest optical mode at Γ is 52 cm⁻¹, moving the atoms mostly perpendicular to c, with 69% of its kinetic energy on Sm (47% on Sm2 and 23% on Sm1) and 25% on S (13% on S1 and 12% on S2); and the lowest mode of the waves that double the cell, at the zone-boundary point q = (0, 0, 1), is 32 cm⁻¹, moving the atoms mostly perpendicular to c, with 58% of its kinetic energy on Sm (31% on Sm1 and 28% on Sm2) and 35% on S (22% on S2 and 14% on S1). Under 40 cm⁻¹ the fit can be off by tens of cm⁻¹, and can hide a weak instability. A mode can be low because its atoms are heavy, so these shares needn't show which atom is held most loosely.", "At 600 K its phonons are strongly damped. Heat then also shifts their frequencies, which is left out, and can change the value by a third or more.", "A separate calculation of its harmonic spectrum, by frozen waves, found no imaginary mode at its own wavevectors.", "The remaining notes are on the crystal's structure and ground state.", "Learned potentials relaxed some other structures of this formula and put them higher, and DFT didn't calculate them, so one may still be lower."]}, "run_times": {"this_property": ["Drawing of randomly displaced supercells: 4 s on 4 vCPUs (AMD EPYC).", "Our DFT code, r²SCAN single point, 34 runs: from 24 s (192 atoms, 2 k-points) to 4.7 min (240 atoms, 4 k-points) on 16 vCPUs, summing to 46 min.", "Our DFT code, r²SCAN DFPT permittivity and Born charges with their ground state (48 atoms, 16 k-points, 16-point k-mesh for the field's response in a reduced basis): 13 min on 16 vCPUs (Intel Xeon).", "phono3py and FourPhonon, phonon Boltzmann transport with three-phonon scattering and randomly sampled four-phonon processes, after a fit of force constants to given forces (48 atoms, 150 three-phonon q-points): 12 min on 16 vCPUs (AMD EPYC).", "Together these used 19 vCPU-hours."]}}